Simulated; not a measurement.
{"formula": "C10H15N5O4", "space_group": "P2_1", "property": "band gap under pressure", "method": {"name": "r²SCAN+rVV10, from cells of slightly less and more volume with the shape and atoms relaxed, at 0 K", "program": "dft", "known_error": "In our tests of r²SCAN on nine mostly stiff crystals without moments, the gap's dE/d ln V was on average 1.0 eV from the measured one and its dE/dP 7 meV per GPa, though a soft crystal's error per GPa can be many times that."}, "notes": ["Its molecules, chains or layers are only weakly bound to one another, so the modulus, and any slope per GPa, is rough.", "The remaining notes are on the crystal's structure and ground state.", "In a crystal of molecules, the gap in r²SCAN+rVV10 was typically 35 to 45% narrower than by G₀W₀ in our tests."], "caution": "Some of these results are doubtful; see the notes after them.", "structure": {"cell": {"a": 4.603, "b": 7.717, "c": 15.845, "beta": 97.08}, "sites": [["C", "2a", 0.0157, 0, 0.1476], ["C", "2a", 0.0587, 0.1616, 0.3548], ["C", "2a", 0.0557, 0.3887, 0.6695], ["C", "2a", 0.0773, 0.4063, 0.1556], ["C", "2a", 0.137, 0.1144, 0.0825], ["C", "2a", 0.1906, 0.4538, 0.6022], ["C", "2a", 0.2449, 0.0182, 0.2257], ["C", "2a", 0.2575, 0.1301, 0.6608], ["C", "2a", 0.2809, 0.2597, 0.1385], ["C", "2a", 0.374, 0.3383, 0.5641], ["H", "2a", 0.0183, 0.3665, 0.8737], ["H", "2a", 0.0282, 0.9568, 0.9054], ["H", "2a", 0.0336, 0.6635, 0.9661], ["H", "2a", 0.0947, 0.8586, 0.8081], ["H", "2a", 0.1635, 0.2848, 0.347], ["H", "2a", 0.1186, 0.6116, 0.2334], ["H", "2a", 0.1935, 0.5506, 0.8378], ["H", "2a", 0.2906, -0.0026, 0.6828], ["H", "2a", 0.3461, 0.7861, 0.5222], ["H", "2a", 0.4013, 0.9105, 0.2327], ["H", "2a", 0.4074, 0.084, -0.0049], ["H", "2a", 0.4327, 0.6442, 0.1317], ["H", "2a", 0.4686, 0.3136, 0.1112], ["H", "2a", 0.4582, 0.81, 0.0735], ["H", "2a", 0.5104, 0.4967, 0.4709], ["O", "2a", 0.2463, 0.5364, 0.2021], ["O", "2a", 0.349, 0.0179, 0.0445], ["O", "2a", 0.3978, 0.1743, 0.2169], ["O", "2a", 0.4641, 0.1934, 0.9137], ["N", "2a", 0.0807, 0.2276, 0.7017], ["N", "2a", 0.1036, 0.0233, 0.3038], ["N", "2a", 0.1154, 0.6249, 0.5877], ["N", "2a", 0.4021, 0.1761, 0.5969], ["N", "2a", 0.4799, 0.8771, 0.5003]], "relaxed_in": "r²SCAN+rVV10", "starting_structure": "a measured one from the Crystallography Open Database"}, "values": {"gap_slope_with_pressure_meV_per_GPa": -128, "gap_slope_with_log_volume_eV": 2.18, "least_direct_gap_slope_with_log_volume_eV": 0.64, "hydrostatic_bulk_modulus_GPa": 17.0}, "ground_state": {"method": "r²SCAN+rVV10", "program": "dft", "energy_above_hull_meV_per_atom": 190, "band_gap_eV": 3.48, "magnetic_order": "none"}, "notes_on_the_results": {"notes": ["With 2% less and more volume (steps of 0.02 in ln V), and the shape and atoms relaxed, the pressure changes by +0.37 and −0.31 GPa, which is a bulk modulus of 17.0 GPa. Each 1% of volume changes a by 0.29%, b by 0.24% and c by 0.39%, and the angles too.", "The r²SCAN+rVV10 gap changes by −45 meV when squeezed and by +42 meV when stretched, so dE/d ln V is 2.18 eV and dE/dP is −127.8 meV per GPa.", "The least direct gap changes by −13 meV when squeezed and by +12 meV when stretched, so its dE/d ln V is 0.64 eV and its dE/dP is −37.4 meV per GPa.", "A slope of under 1 eV in the volume is within the method's error, so even its sign is unsure."]}, "run_times": {"this_property": ["r²SCAN+rVV10 relaxation in a fixed cell, 9 runs (68 atoms, 72 k-points): from 34 s (1 step) to 3.1 min (9 steps) on 16 vCPUs, summing to 16 min.", "r²SCAN+rVV10 single point with band energies, 3 runs (68 atoms, 16 k-points): from 33 s to 56 s (both of those: bands at 44 k-points) on 16 vCPUs (Intel Xeon), summing to 2.2 min.", "Together these used 4.9 vCPU-hours."]}}